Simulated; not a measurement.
{"formula": "LiScIn2Br6", "space_group": "P2_1/c", "property": "Bader charges", "method": {"name": "r²SCAN+rVV10, with Bader's analysis of the density", "program": "our DFT code", "known_error": "In our tests on over 100 crystals, our DFT code's and VASP's mean charges of an element differed by 0.01 e in the median, and by about 0.3 e at most, in perchlorates, where our DFT code's match a calculation with all the electrons."}, "notes": ["A Bader charge is not an oxidation state: in a salt it's usually smaller, and in an alloy it also counts how the atoms share the space.", "Our own script averages the atoms' charges, and gives any maximum of the density on a bond between two like atoms of a non-metal or metalloid to those atoms.", "The remaining notes are on the crystal's structure and ground state.", "The gap of a halide in r²SCAN+rVV10 is typically 25 to 35% too narrow, by our tests."], "values": {"mean_charges_e": {"Li": 0.91, "Sc": 1.92, "In": 0.77, "Br": -0.73}, "mean_basin_volumes_Å3": {"Li": 3.9, "Sc": 10.3, "In": 29.8, "Br": 35.4}}, "structure": {"cell": {"a": 7.277, "b": 7.48, "c": 12.753, "beta": 124.38}, "sites": [["Li", "2a", 0, 0, 0], ["Sc", "2d", 0.5, 0, 0.5], ["In", "4e", 0.2328, 0.0641, 0.7474], ["Br", "4e", 0.1697, 0.1986, 0.4657], ["Br", "4e", 0.2709, 0.7067, 0.4675], ["Br", "4e", 0.3242, 0.0053, 0.2533]], "relaxed_in": "r²SCAN+rVV10", "starting_structure": "a calculated one from the Alexandria database"}, "ground_state": {"method": "r²SCAN+rVV10", "program": "our DFT code", "energy_above_hull_meV_per_atom": 10, "magnetic_order": "none"}, "run_times": {"this_property": ["Our DFT code, r²SCAN+rVV10 single point with Bader charges (20 atoms, 72 k-points): 17 s on 16 vCPUs (Intel Xeon)."]}}